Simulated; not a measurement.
{"formula": "LaFeRhP2", "space_group": "I-4m2", "property": "relaxed structure and formation energy", "method": {"name": "r²SCAN", "program": "dft", "known_error": "On magnetic metals in our tests, it missed measured formation enthalpies by 0.08 eV per atom and volumes by 2% on average. Its competing phases and elements may have used any of our builds. Put on one zero, their energies agreed within 0.13 meV per atom in nine of ten, but about one magnetic run in fifty ended in another state."}, "notes": ["A learned potential took the relaxation's first steps, and DFT finished it. No distortion of lower symmetry was looked for, except any that an order of spins or orbitals brings, so the crystal may be unstable against one.", "The hull is built from a list of measured and predicted phases of these elements, in the same method. Most of those were relaxed by a learned potential and then loosely by DFT, which in a few left the potential's cell as it was.", "In our tests the cohesive energies of 22 transition metals missed by 0.4 eV per atom on average, and a compound carries its elements' errors in proportion.", "The states at the Fermi level are averaged over about 0.1 eV.", "Our list of phases has no other structure of this formula, so none was compared.", "r²SCAN puts the magnetic metals Cr, Fe and Co too low in energy beside many of their compounds, so one that has been made can seem unstable, most of all where that element is among its competing phases. In our tests, the formation energies of CoSb, Co₂P, Zr₂Co, HfCo₂, FeGe, FeSi and Cr₃Si lay about 0.1 to 0.2 eV per atom above measured ones, but those of Pt's alloys with Cr or Fe (CrPt₃, FePt, FePt₃ and Fe₃Pt) lay about as far below.", "r²SCAN can give a metal moments that are too large, or that the real one lacks, and can choose the wrong order."], "structure": {"cell": {"a": 3.983, "c": 10.954}, "sites": [["La", "2a", 0, 0, 0], ["Fe", "2c", 0, 0.5, 0.25], ["Rh", "2d", 0, 0.5, 0.75], ["P", "4e", 0, 0, 0.3569]], "relaxed_in": "r²SCAN", "before_relaxation": {"source": "a calculated one from the Alexandria database", "space_group": "I-4m2", "cell": {"a": 3.876, "c": 11.332}, "sites": [["La", "2a", 0, 0, 0], ["Fe", "2c", 0, 0.5, 0.25], ["Rh", "2d", 0, 0.5, 0.75], ["P", "4e", 0, 0, 0.3578]]}}, "values": {"formation_energy_eV_per_atom": -1.034, "energy_above_hull_meV_per_atom": 46, "cohesive_energy_eV_per_atom": 5.2, "band_gap_eV": 0.0, "states_at_fermi_level_per_eV_per_atom": 0.72, "unenhanced_sommerfeld_coefficient_mJ_per_K2_per_mol_of_atoms": 1.71, "density_g_per_cm3": 6.87, "volume_Å3_per_atom": 17.38, "magnetic_order": "antiferromagnetic", "kind_of_order_is_decided_in_this_method": true, "net_moment_μB_per_formula_unit": 0.0, "dimensions_of_bonding": 3, "is_polar": false, "nearest_neighbours_Å": {"Fe–P": 2.31, "Rh–P": 2.31, "La–P": 3.22}, "neighbours": {"La": "8 P at 3.22 Å, 4 Fe at 3.39 Å, 4 Rh at 3.39 Å and 4 La at 3.98 Å [distorted LaP₈ cube; 2 more P at 3.91 Å]", "Fe": "4 P at 2.31 Å, 4 Rh at 2.82 Å and 4 La at 3.39 Å [FeP₄ tetrahedron, angles 105 to 119°]", "Rh": "4 P at 2.31 Å, 4 Fe at 2.82 Å and 4 La at 3.39 Å [RhP₄ tetrahedron, angles 105 to 119°]", "P": "2 Fe at 2.31 Å, 2 Rh at 2.31 Å and 4 La at 3.22 Å"}, "shortest_distances_of_other_pairs_Å": {"Fe–Fe": 3.98, "Rh–Rh": 3.98}, "lowest_mixture_of_other_formulas": [{"formula": "LaP", "space_group": "Fm-3m", "share_of_atoms": 0.4, "formation_energy_eV_per_atom": -1.823, "structure_is_from": "the Materials Project"}, {"formula": "Rh2P", "space_group": "Fm-3m", "share_of_atoms": 0.3, "formation_energy_eV_per_atom": -0.844, "structure_is_from": "the Materials Project"}, {"formula": "Fe3P", "space_group": "I-4", "share_of_atoms": 0.2, "formation_energy_eV_per_atom": -0.264, "structure_is_from": "the Materials Project"}, {"formula": "FeP", "space_group": "Pnma", "share_of_atoms": 0.1, "formation_energy_eV_per_atom": -0.45, "structure_is_from": "the Materials Project"}], "energy_above_that_mixture_meV_per_atom": 46}, "notes_on_the_results": {"notes": ["Through its 8 P, La shares faces with 4 La, edges with 4 La, 4 Fe and 4 Rh, and corners with 8 Fe and 8 Rh. Through its 4 P, Fe shares edges with 4 La and 4 Rh, and corners with 8 La and 4 Fe (Fe–P–Fe 119°). Through its 4 P, Rh shares edges with 4 La and 4 Fe, and corners with 8 La and 4 Rh (Rh–P–Rh 119°).", "The formation energy is relative to double hcp La, ferromagnetic bcc Fe, fcc Rh and black P (measured enthalpies usually start from red P or else from white P, which lies higher)."]}, "run_times": {"relaxation_and_ground_state": ["The learned potential PET-OMat, first guess at the structure, which DFT may not use (5 atoms): 10 s on 4 vCPUs (AMD EPYC).", "r²SCAN single point, 15 runs: from 7 s (5 atoms, 400 k-points, light settings) to 30 s (10 atoms, 196 k-points, spin-polarised, light settings) on 4 vCPUs (AMD EPYC), summing to 4.0 min.", "r²SCAN single point, 3 runs (10 atoms, spin-polarised): from 13 s (560 k-points) to 17 s (288 k-points, light settings) on 16 vCPUs (AMD EPYC), summing to 44 s.", "r²SCAN relaxation, 2 runs (5 atoms, 6 steps): 15 s (512 k-points) and 29 s (400 k-points, spin-polarised) on 4 vCPUs (AMD EPYC).", "r²SCAN relaxation, 3 runs (spin-polarised): from 9 s (5 atoms, 512 k-points, 4 steps) to 17 s (10 atoms, 200 k-points, 6 steps) on 16 vCPUs (AMD EPYC), summing to 38 s.", "r²SCAN single point (10 atoms, 196 k-points, spin-polarised, light settings): 42 s on 4 vCPUs (AMD EPYC).", "r²SCAN single point with band energies (10 atoms, 560 k-points, bands at 207 k-points, spin-polarised): 47 s on 16 vCPUs (AMD EPYC).", "Together these used 57 vCPU-minutes."]}}